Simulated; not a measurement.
{"formula": "HfRh3", "space_group": "Pm-3m", "property": "orbital make-up of the electronic states", "method": {"name": "r²SCAN, with Löwdin's projections of the states", "program": "our DFT code", "known_error": "In our tests on 61 crystals, our DFT code and VASP agreed within 0.05 eV on a centre and 1 point on a share nine times in ten, but another choice of orbitals often changes a share by 10 to 60% of itself, and typically moves a centre by 0.1 eV, or by 0.3 for an early metal's d and 0.7 for a metal's p."}, "notes": ["Our DFT code projects the states on free atoms' orbitals, made orthogonal by Löwdin's method, and our own script averages over energy, so counts and shares are approximate.", "A shell's centre is the mean energy of the middle 80% of its filled states, over all its element's atoms, and its marks are the means around their 10% and 90% points. Its count includes its share of the bonds, so a formally empty shell has one too.", "Energies are from the Fermi level, and states are counted down to −12 eV, or −17 for Hf 5d. A shell may have gaps between its marks, so its centre is a mean and needn't be a level. Weight in a distant band can pull a mark far out, and the centre too.", "Densities of states are of both spins, and are converged to about 5%, except beside narrow peaks and in dips. Those at the Fermi level are averaged over about 0.1 eV, so beside a steep edge they take in its tail.", "The rest of the states lies in shells that aren't named, such as most elements' outer s, or in no orbital, as between the atoms. Most metals' empty p shells aren't projected on, so their neighbours' counts and shares take in part of that weight.", "These states are calculated without spin–orbit coupling, which would split Hf 5d."], "structure": {"cell": {"a": 3.916}, "sites": [["Hf", "1a", 0, 0, 0], ["Rh", "3c", 0, 0.5, 0.5]], "relaxed_in": "r²SCAN", "starting_structure": "a measured one from the Crystallography Open Database"}, "values": {"filled_shells": {"Hf 5d": {"electrons_per_atom": 2.9, "centre_eV": -2.9, "lower_mark_eV": -4.9, "upper_mark_eV": -0.6}, "Rh 4d": {"electrons_per_atom": 8.2, "centre_eV": -2.62, "lower_mark_eV": -4.6, "upper_mark_eV": -0.7}}, "states_at_the_fermi_level_per_eV_per_atom": 0.8, "mean_states_per_eV_per_atom_in_ranges_from_the_fermi_level": {"−1.5 to 0 eV": 1.28, "−0.3 to 0 eV": 1.05, "0 to 0.3 eV": 0.64, "0 to 1.5 eV": 0.48}, "shares_at_the_fermi_level_percent": {"Rh 4d": 63, "Hf 5d": 19, "the rest": 18}, "states_at_the_fermi_level_per_eV_per_atom_of_its_element": {"Hf 5d": 0.6, "Rh 4d": 0.68}}, "ground_state": {"method": "r²SCAN", "program": "our DFT code", "energy_above_hull_meV_per_atom": 0, "magnetic_order": "none"}, "notes_on_the_results": {"notes": ["Within 1.5 eV of the Fermi level the density of states, per eV and atom and averaged over about 0.1 eV, is highest (2.04) at −1.10 eV. Within 1.5 eV of the Fermi level it is lowest (0.031) at the upper end of that range."]}, "run_times": {"this_property": ["Our DFT code, r²SCAN single point with density of states (4 atoms, 9×9×9 k-mesh, 17×17×17 k-mesh for the density of states): 5 s on 4 vCPUs (AMD EPYC)."]}}